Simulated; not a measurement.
{"formula": "NaH", "space_group": "Pm-3m", "property": "refractive index and optical absorption", "method": {"name": "r²SCAN by independent particles, moved to HSE06's gap, without excitons, local fields, phonons or spin–orbit coupling", "program": "dft", "known_error": "In our tests on 54 crystals with direct gaps over 1.2 eV, it missed the refractive index measured below the gap by 3% on average, while Abbe numbers were about a quarter too high, and absorption near the edge was often only half the measured."}, "notes": ["The onsets share the error of HSE06's gap. In our tests on 150 semiconductors to which it gave 1 to 4 eV, HSE06 missed the measured gap by 0.3 eV on average, and was up to about 1 eV too narrow in ionic ones.", "The remaining notes are on the crystal's structure and ground state.", "The gap in r²SCAN is typically 20 to 30% too narrow, by our tests."], "caution": "Some of these results are doubtful; see the notes after them.", "values": {"refractive_index_at_long_wavelengths": 1.71, "electronic_permittivity": 2.91, "refractive_index_at_589_nm": 1.75, "abbe_number": null, "onset_of_direct_absorption_at_1_per_μm_eV": 5.72, "onset_above_band_gap_eV": 3.84, "onset_of_direct_absorption_at_10_per_μm_eV": 5.73, "direct_absorption_at_589_nm_per_μm": 0, "efficiency_of_an_ideal_solar_cell_0.5_μm_thick_by_direct_absorption_percent": 0.0}, "measured": ["Measured on NaH (B1, Fm-3m): refractive index 1.47 (at 589 nm).", "Measured on NaH (Fm-3m): refractive index 1.47 (at 589 nm, 298 K)."], "structure": {"cell": {"a": 2.933}, "sites": [["Na", "1a", 0, 0, 0], ["H", "1b", 0.5, 0.5, 0.5]], "relaxed_in": "r²SCAN", "starting_structure": "a calculated one from the Open Quantum Materials Database"}, "ground_state": {"method": "r²SCAN", "program": "dft", "energy_above_hull_meV_per_atom": 156, "magnetic_order": "none"}, "notes_on_the_results": {"notes": ["Every transition is moved up by 0.56 eV, which makes the least direct gap 5.72 eV, as in HSE06. The band gap in HSE06 is 1.88 eV, and without phonons nothing is absorbed between the two.", "The transition across r²SCAN's least direct gap, at X, is allowed: its Kane energy 2|p|²/m is 6.05 eV, as a mean over polarisations.", "Up to 13 eV, the mean ε₂, smoothed by 0.1 eV, has a peak of 9.3 at 7.2 eV.", "The index rises by 0.0362 from 656 to 486 nm, for an Abbe number of 20.9, which doesn't count, since with phonons the crystal would absorb some of that light across its indirect gap.", "Sunlight (AM1.5G) offers 17.5 mA/cm² above the band gap of 1.88 eV, of which a film 500 nm thick on a mirror, with no reflection at its front, absorbs 0.0 by direct transitions. With only the radiative loss of a perfect absorber with that gap, a film's efficiency would be 0.0%. With so indirect a gap a real film also absorbs with a phonon's help, as silicon does, and could be far more efficient.", "The remaining notes are on the crystal's structure and ground state.", "The crystal lies 156 meV per atom above another structure of this formula, a measured one (COD 9008680) in space group Fm-3m."]}, "run_times": {"this_property": ["HSE06 single point with band energies (2 atoms, 500 k-points, bands at 2 k-points): 4 s on 16 vCPUs (AMD EPYC).", "r²SCAN single point with independent-particle optics (2 atoms, 686 k-points, 12 bands, k·p interpolation between the k-points): 6 s on 4 vCPUs (AMD EPYC).", "r²SCAN single point with independent-particle optics (2 atoms, 686 k-points, 1 k-point for the optics, 5 empty bands): 2 s on 4 vCPUs (AMD EPYC).", "Together these used 96 vCPU-seconds."]}}